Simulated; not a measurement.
{"formula": "Ba2Au7As", "space_group": "P-4m2", "property": "plasma frequency and Fermi velocity", "method": {"name": "r²SCAN", "program": "The DFT code and BoltzTraP2 26.3.1", "known_error": "In our tests on 28 metals, its plasma frequencies missed the measured ones by 13% in the median and were mostly too high, most of all in the magnets Fe and FeSn, at 1.7 and 2.6 times the measured."}, "notes": ["BoltzTraP2 interpolated the bands from 228 irreducible k-points. The sums over the Fermi surface are at 300 K, without spin–orbit coupling. The plasma frequency is Drude's, unscreened. All electrons are taken to have one mean free path λ, which isn't calculated. Correlations that make electrons heavier are left out."], "values": {"plasma_frequency_eV": 2.69, "rms_fermi_velocity_1e5_m_per_s": 5.23, "resistivity_times_mean_free_path_1e-16_ohm_m2": 37.8, "lowest_plasma_frequency_eV": 2.05, "highest_plasma_frequency_eV": 2.96, "resistivity_times_mean_free_path_along_best_axis_1e-16_ohm_m2": 32.6, "resistivity_times_mean_free_path_along_worst_axis_1e-16_ohm_m2": 55.6}, "structure": {"cell": {"a": 4.851, "c": 10.429}, "sites": [["Ba", "2g", 0, 0.5, 0.2457], ["Au", "1a", 0, 0, 0], ["Au", "1b", 0.5, 0.5, 0], ["Au", "1c", 0.5, 0.5, 0.5], ["Au", "2g", 0, 0.5, 0.6074], ["Au", "2g", 0, 0.5, 0.8674], ["As", "1d", 0, 0, 0.5]], "relaxed_in": "r²SCAN", "starting_structure": "a calculated one from the Alexandria database"}, "ground_state": {"method": "r²SCAN", "program": "dft", "energy_above_hull_meV_per_atom": 107, "magnetic_order": "none"}, "notes_on_the_results": {"notes": ["The plasma frequency is 2.96 eV in the ab plane and 2.05 along c, with a root mean square of 2.69. On their own k-mesh, these sums have 0.25 states per eV and atom at the Fermi level.", "The resistivity times λ is 32.6 × 10⁻¹⁶ Ω m² in the ab plane and 55.6 along c, with a harmonic mean of 37.8."]}, "run_times": {"this_property": ["r²SCAN single point with band energies (10 atoms, 192 k-points, bands at 40 k-points): 21 s on 4 vCPUs (AMD EPYC).", "r²SCAN single point with band energies, 4 runs (10 atoms, 192 k-points): from 25 s (bands at 105 k-points) to 69 s (bands at 320 k-points) on 16 vCPUs, summing to 2.5 min.", "BoltzTraP2, band interpolation and Boltzmann transport, 3 runs (10 atoms, 5 bands): from 3 s (40 irreducible k-points) to 4 s (105 irreducible k-points) on 4 vCPUs (AMD EPYC), summing to 10 s.", "Together these used 43 vCPU-minutes."]}}